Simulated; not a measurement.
{"formula": "Sr2Rh2As2N", "space_group": "C2/m", "property": "optical response and colour of a metal", "method": {"name": "r²SCAN", "program": "dft", "known_error": "In our tests on 21 metals, its reflectance near 633 nm missed the measured one by 4 percentage points in the median, but by 19 to 28 in copper, TiN and AuAl₂, and in an earlier test by 38 in VN."}, "notes": ["The spectrum is that of independent particles, without local fields or spin–orbit coupling. The free electrons' damping isn't calculated, but taken as 0.1 eV. The transitions between bands are smeared by 0.1 eV, and their lifetimes, which would smooth peaks and dips, are left out.", "A reflectance is a flat surface's at normal incidence, and the colour is that of its mirror reflection in daylight. They and ε are means over polarisations. The film is free-standing and has that mean ε, and the sunlight is AM1.5G. The sphere is far smaller than the wavelength, and a value for a range is a mean over photon energy.", "The lowest plasmon is taken as the first energy at which ε₁ rises through zero with an ε₂ under 2, or under 5 if that zero is sharp. The strongest peak of energy loss can lie far higher. Over 8 eV ε₁ often grazes zero, so the plasmon can be many eV wide, and another zero could have counted. Its energy hasn't been tested against measurement."], "structure": {"cell": {"a": 11.742, "b": 3.982, "c": 7.182, "beta": 123.9}, "sites": [["Sr", "4i", 0.4436, 0, 0.7088], ["Rh", "4i", 0.1882, 0, 0.0707], ["As", "4i", 0.182, 0, 0.7232], ["N", "2a", 0, 0, 0]], "relaxed_in": "r²SCAN", "starting_structure": "a calculated one from the Alexandria database"}, "values": {"unscreened_plasma_energy_of_free_electrons_eV": 3.45, "least_unscreened_plasma_energy_over_polarisations_eV": 2.28, "polarisation_of_plasmon_and_onset": "in the direction in which the crystal conducts best", "lowest_plasmon_eV": 14.15, "interband_onset_eV": null, "reflectance_percent": {"450 nm": 42, "550 nm": 45, "633 nm": 48, "650 nm": 49}, "permittivity_at_633_nm": {"ε1": -1.5, "ε2": 9.6}, "interband_ε2": {"0.5 eV": 37, "0.75 eV": 27, "1 eV": 24, "1.25 eV": 19, "1.5 eV": 16, "2 eV": 9.3, "3 eV": 6.4, "5 eV": 6.0}, "plasmonic_quality_−ε1/ε2_at_633_nm": 0.16, "colour_CIELAB": {"L*": 73, "a*": 1, "b*": 4, "C*": 5}, "sunlight_absorbed_by_an_opaque_piece_percent": 50, "daylight_through_a_10_nm_film_percent": 43, "width_of_hyperbolic_range_eV": 0.0, "absorption_of_a_small_sphere_in_water_um2_per_um3": {"400 to 700 nm": 22, "700 to 1350 nm": 6.9}, "mean_interband_ε2_from_800_to_2500_nm": 24}, "ground_state": {"method": "r²SCAN", "program": "dft", "energy_above_hull_meV_per_atom": 81, "magnetic_order": "none"}, "notes_on_the_results": {"notes": ["The free electrons' plasma energy is 3.45 eV (4.4 at 14° from a, 3.3 along b and 2.3 at 20° from c). The plasmon is given for light polarised in the direction in which the crystal conducts best. That polarisation's ε₁ first rises through zero at 4.30 eV, but with an ε₂ of 3.7 that is too damped to count as a plasmon. With such a loss a zero counts only if its width is under a fifth of its energy, and this one's width is 2.42 eV. The lowest zero that is sharp, or has little loss, is the plasmon at 14.15 eV.", "For light polarised in the direction in which the crystal conducts best, the ε₂ of the transitions between bands is already over 1 at 0.3 eV, the lowest energy that is looked at, so no onset is given. A clear window, in which it stays under 1 just above the plasmon, is looked for only where the plasmon lies under 5 eV.", "At 633 nm, by axis, ε is −10 + 10i at 16° from a, −1.2 + 13i along b and 6.8 + 5.4i at 18° from c. Depending on the polarisation, the reflectance runs from 27 to 68%, a contrast of 41 points.", "The absorption of a small sphere of it in water has no strong, clear peak between 0.5 and 5 eV, but rises to 53 μm² per μm³ by 5 eV. The sphere's plasmon needs ε₁ near −3.5 and a small ε₂.", "From 0.82 eV to 4.33 eV, ε₁ is negative for one polarisation and positive for another, and that is the widest of several such stretches. But to count as hyperbolic it has to be larger in size than ε₂ in both, and no such range is 0.05 eV wide. Within that stretch it comes nearest at 1.96 eV, where ε is −10 + 10i at 16° from a and 6.8 + 5.4i at 18° from c."]}, "run_times": {"this_property": ["r²SCAN single point with independent-particle optics (7 atoms, 450 k-points, 107 bands, k·p interpolation between the k-points): 1.8 min on 4 vCPUs (AMD EPYC)."]}}